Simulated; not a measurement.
{"formula": "Ta3FeN", "space_group": "Cmcm", "property": "Bader charges", "method": {"name": "r²SCAN, with Bader's analysis of the density", "program": "our DFT code", "known_error": "In our tests on over 100 crystals, our DFT code's and VASP's mean charges of an element differed by 0.01 e in the median, and by about 0.3 e at most, in perchlorates, where our DFT code's match a calculation with all the electrons."}, "notes": ["Sites are numbered by element in the order of the structure's list, and are given only where an element's atoms differ by 0.05 e or more.", "A Bader charge is not an oxidation state: in a salt it's usually smaller, and in an alloy it also counts how the atoms share the space.", "Our own script averages the atoms' charges, and gives any maximum of the density on a bond between two like atoms of a non-metal or metalloid to those atoms.", "Electrons between the atoms, as in an electride, count as an atom's unless the density has a maximum there.", "The values leave out spin–orbit coupling.", "The remaining notes are on the crystal's structure and ground state.", "r²SCAN can give a metal moments that are too large, or that the real one lacks, and can choose the wrong order."], "values": {"mean_charges_e": {"Ta": 1.05, "Fe": -1.29, "N": -1.86}, "charges_of_unlike_sites_e": {"Ta1": 1.0, "Ta2": 1.08}, "mean_basin_volumes_Å3": {"Ta": 14.5, "Fe": 15.4, "N": 10.0}}, "structure": {"cell": {"a": 3.117, "b": 10.674, "c": 8.282}, "sites": [["Ta", "4c", 0, 0.0572, 0.25], ["Ta", "8f", 0, 0.3623, 0.0548], ["Fe", "4c", 0, 0.7445, 0.25], ["N", "4a", 0, 0, 0]], "relaxed_in": "r²SCAN", "starting_structure": "a calculated one from the Alexandria database"}, "ground_state": {"method": "r²SCAN", "program": "our DFT code", "energy_above_hull_meV_per_atom": 74, "magnetic_order": "antiferromagnetic"}, "run_times": {"this_property": ["Our DFT code, r²SCAN single point with Bader charges (20 atoms, 324 k-points, spin-polarised): 2.3 min on 16 vCPUs (AMD EPYC)."]}}